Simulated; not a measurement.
{"formula": "Ca2Pd5Zn2Ga", "space_group": "P4/mbm", "property": "Bader charges", "method": {"name": "r²SCAN, with Bader's analysis of the density", "program": "our DFT code", "known_error": "In our tests on over 100 crystals, our DFT code's and VASP's mean charges of an element differed by 0.01 e in the median, and by about 0.3 e at most, in perchlorates, where our DFT code's match a calculation with all the electrons."}, "notes": ["Sites are numbered by element in the order of the structure's list, and are given only where an element's atoms differ by 0.05 e or more.", "A Bader charge is not an oxidation state: in a salt it's usually smaller, and in an alloy it also counts how the atoms share the space.", "Our own script averages the atoms' charges, and gives any maximum of the density on a bond between two like atoms of a non-metal or metalloid to those atoms.", "Electrons between the atoms, as in an electride, count as an atom's unless the density has a maximum there."], "values": {"mean_charges_e": {"Ca": 1.38, "Pd": -0.69, "Zn": 0.16, "Ga": 0.37}, "charges_of_unlike_sites_e": {"Pd1": -0.75, "Pd2": -0.67}, "mean_basin_volumes_Å3": {"Ca": 12.8, "Pd": 20.9, "Zn": 12.9, "Ga": 15.1}}, "structure": {"cell": {"a": 9.778, "c": 3.573}, "sites": [["Ca", "4g", 0.1737, 0.6737, 0], ["Pd", "2c", 0, 0.5, 0.5], ["Pd", "8j", 0.0639, 0.1981, 0.5], ["Zn", "4g", 0.3739, 0.8739, 0], ["Ga", "2a", 0, 0, 0]], "relaxed_in": "r²SCAN", "starting_structure": "a calculated one from the Alexandria database"}, "ground_state": {"method": "r²SCAN", "program": "our DFT code", "energy_above_hull_meV_per_atom": 59, "magnetic_order": "none"}, "run_times": {"this_property": ["Our DFT code, r²SCAN single point with Bader charges (20 atoms, 252 k-points): 35 s on 16 vCPUs (Intel Xeon)."]}}